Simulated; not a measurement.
{"property": "how strain changes a hop's barrier", "host": "zinc-blende ZnS", "formula": "ZnS", "defect": "an interstitial H", "symbol": "H_i", "method": "Plane-wave PAW DFT, in a supercell of 256 sites with one k-point away from Γ, Gaussian smearing of 0.01 eV and no symmetry, at 0 K and without vibrations, dispersion or spin–orbit coupling. The starts are the lowest form and the highest saddle of the lowest path for long-range travel that a search with elastic bands had found in r²SCAN, without strain and with an older build. r²SCAN relaxed the atoms to 0.005 eV/Å without strain, and to 0.01 at each strain of the series. The saddle, to twice those forces, came from a minimum-mode search that tested its curvature and order once but not its ends, and was mostly followed by relaxations across that mode and our own Newton steps along it. HSE06 and PBEsol each moved the atoms again, without strain. Each method has its own lattice and elastic constants, and its cutoff's middle is 570 eV in r²SCAN, 510 eV in HSE06 and 510 eV in PBEsol. Each relaxed cell was searched for lower electronic states. A strained one starts from the unstrained structure and magnetic order, so another form may come lower under strain. Dipoles come from the stress less the perfect supercell's, averaged over the defect's own symmetry. Charged formation energies have Kumagai and Oba's correction, with r²SCAN's static permittivity and its slope in the strain. Their dipoles take the band edge's own slope, in place of the program's estimated offset. A barrier is a plain difference of energies.", "known_error": "This kind missed its check against measurements. The main methods missed five measured migration volumes, all small, by 93% of their mean size on average. Only one was in a host with a gap, germanium, where r²SCAN has the right sign but over twice the size. No saddle's anisotropy was checked. A migration volume can depend on the supercell's size, mostly in oxides and Ge. In r²SCAN a larger supercell changed 13 of 77 migration volumes by over 10% and 0.5 Å³, with a median of 19% among those. Ten of them were among the 32 in oxides, and two among the five in Ge.", "definitions": "Strain and stress are positive in tension. The conventional cell's a lies along x and its b in the plane of x and y, and tensors are listed as xx, yy, zz, yz, xz and xy. The elastic dipole is minus the formation energy's slope in the strain, with the atoms' chemical potentials fixed. The relaxation volume is that energy's slope in the pressure, where 1 Å³ is 6.24 meV/GPa. It's the crystal's change of volume at a fixed number of sites. An atom's listed neighbours are only its nearest, and may leave out bonds that are over about a tenth longer. A charged defect's values depend on where its electrons go, and have the Fermi level tied to the valence band's top unless they name the conduction band. Where a strain splits either edge, dipoles and slopes take its mean. The barrier is the saddle's energy over the lowest form's, which needn't lie beside it, and leaves out the defect's formation. The migration dipole is the saddle's less the mean over the lowest form's orientations, and a positive migration volume means that pressure raises the barrier. Under biaxial strain the crystal is a film on the named plane with a free face, and under uniaxial stress a bar along the named direction with free sides, both by linear elasticity. Slopes are for the printed orientation under each equivalent plane or direction. The series takes at each sign the one that lowers the energy most, as if the defect could turn, and does so for the form and the saddle separately, so it gives the easiest copy of this hop, which needn't be enough for long-range travel. The barrier's slopes hold only while a strain splits the lowest form's orientations by less than kT.", "notes": ["This charge needn't be the stable one at a given Fermi level.", "At a biaxial strain of -2% in r²SCAN, the lowest form may have changed its form, as an atom moved 0.37 Å."], "host_crystal": {"space_group": "F-43m", "a_b_c_Å": {"r²SCAN": [5.39, 5.39, 5.39], "HSE06": [5.425, 5.425, 5.425], "PBEsol": [5.356, 5.356, 5.356]}, "volume_per_atom_Å3": {"r²SCAN": 19.58, "HSE06": 19.96, "PBEsol": 19.21}, "bulk_modulus_GPa": {"r²SCAN": 79, "HSE06": 75, "PBEsol": 79}, "elastic_constants_in_r²SCAN_GPa": {"C11": 107, "C12": 64, "C44": 50}, "band_gap_eV": {"r²SCAN": 2.71, "HSE06": 3.28, "PBEsol": 2.09}, "gap_under_pressure_meV_per_GPa": {"r²SCAN": 58.5, "HSE06": 63.2, "PBEsol": 54.6}}, "lowest_form": {"charge": 1, "net_spin_μB": 0, "structure_in_r²SCAN": {"point_group_within_0.04_Å": "3m", "in_words": "One H lies between the sites, with 1 S at 1.34 Å. The host's other largest moves are Zn by 0.76 Å and S by 0.37 Å.", "nearest_atoms_Å": ["H 0.00 0.00 0.00", "S 0.78 -0.78 -0.77", "Zn -1.22 1.22 1.22"]}, "Bader_charges_and_volumes_in_r²SCAN": "H -0.05 e and 5.8 Å³; the perfect host's S -0.97 e and 26.1 Å³; the perfect host's Zn +0.97 e and 13.1 Å³", "elastic_dipole_eV": {"r²SCAN": [6.8, 6.8, 6.8, 0.9, -0.9, -0.9], "HSE06": [6.7, 6.7, 6.7, 1.0, -1.0, -1.0], "PBEsol": [6.6, 6.6, 6.6, 0.8, -0.8, -0.8]}, "relaxation_volume_Å3": {"r²SCAN": 13.8, "HSE06": 14.3, "PBEsol": 13.4}, "relaxation_volume_with_the_Fermi_level_at_the_conduction_band_Å3": {"r²SCAN": 23.2, "HSE06": 24.4, "PBEsol": 22.2}}, "saddle": {"charge": 1, "net_spin_μB": 0, "structure_in_r²SCAN": {"point_group_within_0.04_Å": "mm2", "in_words": "One H lies between the sites, with 2 S at 1.70 Å and 1 Zn at 1.98 Å. The host's other largest moves are Zn by 0.44 Å.", "nearest_atoms_Å": ["H 0.00 0.00 0.00", "S 0.14 1.20 -1.20", "S 0.14 -1.20 1.20", "Zn 1.98 0.00 0.00"]}, "Bader_charges_and_volumes_in_r²SCAN": "H +0.21 e and 3.4 Å³", "elastic_dipole_eV": {"r²SCAN": [5.9, 3.1, 3.1, 3.0, 0.0, 0.0], "HSE06": [5.9, 3.0, 3.0, 2.9, 0.0, 0.0], "PBEsol": [5.6, 3.0, 3.0, 2.9, 0.0, 0.0]}, "relaxation_volume_Å3": {"r²SCAN": 8.2, "HSE06": 8.5, "PBEsol": 7.9}, "relaxation_volume_with_the_Fermi_level_at_the_conduction_band_Å3": {"r²SCAN": 17.6, "HSE06": 18.6, "PBEsol": 16.6}}, "hop": {"largest_moves_between_its_ends": "H by (0.0, 1.6, -1.6) Å and Zn by (0.0, -0.9, 0.9) Å", "barrier_eV": {"r²SCAN": 0.62, "HSE06": 0.7, "PBEsol": 0.47}, "migration_dipole_eV": {"r²SCAN": [-0.9, -3.7, -3.7, 3.0, 0.0, 0.0], "HSE06": [-0.8, -3.7, -3.7, 2.9, 0.0, 0.0], "PBEsol": [-1.0, -3.6, -3.6, 2.9, 0.0, 0.0]}, "migration_volume_Å3": {"r²SCAN": -5.6, "HSE06": -5.8, "PBEsol": -5.6}, "slopes_of_the_barrier": {"meV_per_%_of_biaxial_strain": {"(0 0 1), (0 1 0)": {"r²SCAN": 1, "HSE06": 1, "PBEsol": 2}, "(1 0 0)": {"r²SCAN": 64, "HSE06": 65, "PBEsol": 60}}, "meV_per_%_of_strain_under_uniaxial_stress": {"[1 1 0], [1 -1 0], [1 0 -1], [1 0 1]": {"r²SCAN": 1, "HSE06": 1, "PBEsol": 1}, "[0 1 1]": {"r²SCAN": 4, "HSE06": 5, "PBEsol": 3}, "[0 1 -1]": {"r²SCAN": 62, "HSE06": 61, "PBEsol": 59}}}, "classical_rates_with_an_assumed_prefactor_of_1e13_per_s": {"at_400_°C": {"log10_of_hops_per_s": {"r²SCAN": 8.3, "HSE06": 7.8, "PBEsol": 9.5}, "factor_at_1_GPa_of_pressure": {"r²SCAN": 1.8, "HSE06": 1.9, "PBEsol": 1.8}, "range_of_the_methods_in_decades": 1.7}}}, "agreement_of_the_methods": "Each of the defect's volumes and slopes has 3 methods. Of the 7 that aren't close to zero, they agree on every sign, and their range is a median 7% of the largest size.", "series_in_r²SCAN": {"hydrostatic_pressure": {"volume_change_%": [-1.5, 0.0, 1.5], "pressure_GPa": [1.22, 0.0, -1.14], "lowest_form": {"mean_distance_from_H_to_its_1_nearest_S_Å": [1.343, 1.343, 1.343]}, "saddle": {"mean_distance_from_H_to_its_2_nearest_S_Å": [1.697, 1.701, 1.704]}, "barrier_eV": [0.581, 0.623, 0.663]}, "biaxial_strain_on_(0 0 1)_unless_another_is_named": {"strain_%": [-2.0, -1.0, 0.0, 1.0, 2.0], "stress_GPa": [-2.03, -0.98, 0.0, 0.92, 1.78], "volume_change_per_unit_strain": 0.8, "lowest_form": {"mean_distance_from_H_to_its_1_nearest_S_Å": [1.347, 1.344, 1.343, 1.344, 1.345]}, "saddle": {"plane": ["(1 0 0)", "(1 0 0)", null, "(0 0 1)", "(0 0 1)"], "mean_distance_from_H_to_its_2_nearest_S_Å": [1.687, 1.694, 1.701, 1.7, 1.7]}, "barrier_eV": [0.512, 0.564, 0.623, 0.628, 0.636]}, "uniaxial_stress_along_[1 1 0]_unless_another_is_named": {"strain_%": [-1.0, 0.0, 1.0], "stress_GPa": [-0.99, 0.0, 0.96], "volume_change_per_unit_strain": 0.41, "lowest_form": {"direction": ["[1 1 0]", null, "[1 -1 0]"], "mean_distance_from_H_to_its_1_nearest_S_Å": [1.343, 1.343, 1.344]}, "saddle": {"direction": ["[0 1 -1]", null, "[1 1 0]"], "mean_distance_from_H_to_its_2_nearest_S_Å": [1.694, 1.701, 1.701]}, "barrier_eV": [0.57, 0.623, 0.636]}}, "run_times": ["r²SCAN relaxation and search for lower states of the perfect supercell, in the DFT code (256 atoms): 295 s on 32 vCPUs (AMD EPYC).", "r²SCAN relaxation and search for lower states, in the DFT code (257 atoms): 263 s on 32 vCPUs (AMD EPYC).", "r²SCAN relaxations and searches for lower states under strain of the perfect supercell, in the DFT code, 6 runs (256 atoms): 405 to 929 s each on 32 vCPUs (AMD EPYC, Intel Xeon).", "r²SCAN relaxations and searches for lower states under strain, in the DFT code (257 atoms): 2,468 s on 32 vCPUs (AMD EPYC).", "r²SCAN saddle search and search for lower states, in the DFT code (257 atoms): 1,250 s on 32 vCPUs (AMD EPYC).", "r²SCAN saddle searches and searches for lower states under strain, in the DFT code (257 atoms): 2,166 s on 32 vCPUs (AMD EPYC).", "HSE06 relaxation and search for lower states of the perfect supercell, in the DFT code (256 atoms): 72 s on one H200.", "HSE06 relaxation and search for lower states, in the DFT code (257 atoms): 77 s on one H200.", "HSE06 saddle search and search for lower states, in the DFT code (257 atoms): 84 s on one H200.", "PBEsol relaxation and search for lower states of the perfect supercell, in the DFT code (256 atoms): 207 s on 32 vCPUs (AMD EPYC).", "PBEsol relaxation and search for lower states, in the DFT code (257 atoms): 185 s on 32 vCPUs (AMD EPYC).", "PBEsol saddle search and search for lower states, in the DFT code (257 atoms): 172 s on 32 vCPUs (AMD EPYC)."]}